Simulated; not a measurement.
{"formula": "CrTiSe4", "space_group": "P2/m", "property": "magnetic ground state among collinear orders", "method": {"name": "r²SCAN+rVV10", "program": "our DFT code", "known_error": "On metals of V to Ni other than oxides and halides in our tests, it told rightly whether a magnet has a net moment or is an antiferromagnet in 82 of 96, made strong magnets' net moments 14% too large on average, and gave moments to 13 of 22 that have no magnetic order. Its competing phases and elements may have used any of our builds. Put on one zero, their energies agreed within 0.13 meV per atom in nine of ten, but about one magnetic run in fifty ended in another state."}, "notes": ["The moments are spins alone, and a site's is that within a sphere whose radius is about 0.4 of its atom's shortest bond.", "A label such as Se1 counts that element's sites, in the structure's order.", "The polarisation is averaged over about 0.1 eV.", "Moments that are too large can reverse the polarisation's sign, as they do in iron.", "In our tests, without rVV10, r²SCAN made most magnetic metals' net moments too large, a few by over half. A weak moment can be several times too large, and even a large one may not be real.", "Without a U, r²SCAN+rVV10 can turn an insulating sulfide or selenide with moments into a metal, as r²SCAN did GaV₄S₈ in our tests, though most such metals had no gap in HSE06 either."], "caution": "Some of these results are doubtful; see the notes after them.", "values": {"magnetic_order": "ferromagnetic", "kind_of_order_is_decided_in_this_method": true, "net_moment_μB_per_formula_unit": 2.4, "magnetisation_T": 0.22, "site_moments_μB": {"Cr": 2.64, "Ti": 0.06, "Se1": -0.09, "Se2": -0.12}, "spin_polarisation_at_fermi_level_percent": 51, "list_of_orders": [{"order": "parallel spins", "energy_meV_per_magnetic_atom": 0}, {"order": "spins opposed in none of the Cr–Cr pairs at 3.54 Å, all at 5.94 Å and none at 6.01 Å", "energy_meV_per_magnetic_atom": 12.9}, {"order": "spins opposed in none of the Cr–Cr pairs at 3.54 Å, none at 5.94 Å and half at 6.01 Å", "energy_meV_per_magnetic_atom": 15.8}, {"order": "spins opposed in none of the Cr–Cr pairs at 3.54 Å, none at 5.94 Å and all at 6.01 Å", "energy_meV_per_magnetic_atom": 32}, {"order": "spins opposed in all of the Cr–Cr pairs at 3.54 Å, all at 5.94 Å and none at 6.01 Å", "energy_meV_per_magnetic_atom": 49}]}, "structure": {"cell": {"a": 5.997, "b": 3.54, "c": 5.967, "beta": 90.39}, "sites": [["Cr", "1a", 0, 0, 0], ["Ti", "1e", 0.5, 0.5, 0], ["Se", "2m", 0.3309, 0, 0.7446], ["Se", "2n", 0.1615, 0.5, 0.2491]], "relaxed_in": "r²SCAN+rVV10", "starting_structure": "a calculated one, made by putting other elements into a structure from the Materials Project or the Crystallography Open Database and relaxing it with the learned potential PET-OMat"}, "ground_state": {"method": "r²SCAN+rVV10", "program": "our DFT code", "energy_above_hull_meV_per_atom": 25}, "repeats": [{"of": "relaxation and ground state", "report": ["VASP relaxed CrTiSe₄ again in r²SCAN+rVV10, from our DFT code's structure but with its own starting spins, with VASP's own PAW files and energies of the elements. Our DFT code's values are in brackets.", "It has space group P2/m, with a = 5.992 Å (5.997 Å), b = 3.538 Å (3.540 Å), c = 5.992 Å (5.967 Å), β = 90.29° (90.39°), and no atom shifted by more than 0.005 Å within the cell.", "Formation energy: −0.974 eV per atom (−0.975).", "Volume: 21.17 Å³ per atom (21.11).", "Gap: 0.00 eV (0.00).", "Net moment: 2.40 μB per formula unit (2.40).", "Largest site moment: 2.64 μB (2.64).", "Magnetism: undecided, since the lowest states are too close to rank with confidence. One has opposed spins and no net moment, and the results here are for another, which is ferromagnetic, with a net moment of 2.40 μB per formula unit (μ₀M = 0.220 T). The moments within atomic spheres, whose radii are about 0.4 of each atom's shortest bond and so grow with it, are Cr 2.64, Ti 0.06, Se1 −0.09, Se2 −0.12 μB.", "This is the lowest state found from 11 collinear starts. On the structure relaxed from parallel spins, rougher runs with fewer k-points give the states these energies in meV per Cr, by the share of Cr–Cr pairs that are opposed: parallel, 0; none at 3.54 Å and 1/4 at 5.99 Å, +7.8; none at 3.54 Å and half at 5.99 Å, +15.3; half at 3.54 Å and none at 5.99 Å, +34; all at 3.54 Å and half at 5.99 Å, +49. With each relaxed and with the full k-points, the best other state of short period (none at 3.54 Å and half at 5.99 Å) lies 10.3 meV per Cr higher. An order that turns over less often, as with two layers up and two down, or unevenly, as with one spin in four, lies closer to parallel spins, at +5.5 meV per Cr with the full k-points, but isn't counted as the best other state. The list leaves out further states, from +38 up."], "run_times": {"this_calculation": ["VASP, r²SCAN+rVV10 single point, 8 runs (6 atoms, light settings): from 92 s (45 k-points, spin-polarised) to 6.4 min (288 k-points, spin-polarised) on 4 vCPUs (AMD EPYC), summing to 39 min.", "VASP, r²SCAN+rVV10 single point, 9 runs (spin-polarised, light settings): from 5.8 min (12 atoms, 150 k-points) to 22 min (24 atoms, 72 k-points) on 16 vCPUs (AMD EPYC), summing to 84 min.", "The learned potential PET-OMat, finite-difference Hessian to precondition DFT's relaxation, 5 runs: from 10 s (6 atoms) to 16 s (24 atoms) on 4 vCPUs, summing to 65 s.", "VASP, r²SCAN+rVV10 relaxation, 3 runs (6 atoms, spin-polarised, 4 steps): from 7.3 min (168 k-points) to 16 min (392 k-points) on 16 vCPUs (AMD EPYC), summing to 33 min.", "VASP, r²SCAN+rVV10 relaxation, 2 runs (spin-polarised, 3 steps): 18 min (12 atoms, 196 k-points) and 96 min (24 atoms, 98 k-points) on 32 vCPUs (AMD EPYC).", "VASP, r²SCAN+rVV10 single point with band energies (6 atoms, 392 k-points, bands at 270 k-points, spin-polarised): 6.8 min on 16 vCPUs (AMD EPYC).", "Together these used 96 vCPU-hours."]}}], "notes_on_the_results": {"notes": ["By their coarse meshes of k-points, the list's energies can be several meV off.", "This is the lowest state found from 15 collinear starts. The list's distances and energies, per Cr, are from rougher runs with fewer k-points, on the structure relaxed from parallel spins. With the two compared states relaxed and with the full k-points, the best other state lies 12.1 meV per Cr higher. The list leaves out further states, from +35 up."]}}